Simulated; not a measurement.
{"formula": "MgHgZn2S4", "space_group": "I-42m", "property": "lattice thermal conductivity", "of": {"temperature_K": 300}, "method": {"name": "the phonons' Boltzmann equation with three-phonon, four-phonon and isotope scattering, and wave-like tunnelling between branches, on forces from r²SCAN", "program": "The DFT code, phono3py 4.13 and FourPhonon 1.3, with our own scripts for the force constants", "known_error": "In our test of r²SCAN near 300 K on 44 crystals that are bonded in three dimensions, it lay typically 13% above single crystals' measured values and 50% above polycrystals', and one in ten was off by a factor of 2."}, "notes": ["Mg and Hg are ordered here on sites with like surroundings, over which a real sample may mix them at random. The conductivity is the ordered model's. Scattering by disorder is left out, so the disordered alloy's may be several times lower, above all where it mixes unlike masses.", "The conductivity is a mean over directions, for the perfect lattice as it is at 0 K, whether or not that survives to this temperature.", "The force constants were fitted to the forces in 140 randomly displaced supercells, with Born charges found by perturbation theory with r²SCAN.", "The strongest bonds set the cubic forces' share, which says little of a loosely held atom.", "The carriers' medians are weighted by the heat that each mode carries, and that of the free path needn't be the product of the other two. These medians follow whichever modes still carry the heat, so more scattering can raise them.", "Branches are counted from the lowest at each wavevector.", "The phonons' mesh has 1,210 wavevectors, and a listed mode's share of the heat is that of all its equivalent wavevectors together. The modes nearest Γ also stand for the longer waves that the mesh misses, so their shares, and those of the lowest frequencies, depend on the mesh. The four-phonon rates are sampled at random, so the lifetime and share of a mode that is scattered mostly that way can be far off.", "Tunnelling between branches is in the conductivity, and is left out of the shares of the heat and of the medians.", "The grains' walls are taken to scatter every phonon. The values by axis within one grain have the bulk crystal's tunnelling.", "Wavevectors q are in the reciprocal axes of the conventional cell.", "The values leave out spin–orbit coupling.", "The remaining notes are on the crystal's structure and ground state.", "The gap in r²SCAN is typically 20 to 30% too narrow, by our tests."], "structure": {"cell": {"a": 5.544, "c": 11.337}, "sites": [["Mg", "2a", 0, 0, 0], ["Hg", "2b", 0, 0, 0.5], ["Zn", "4d", 0, 0.5, 0.25], ["S", "8i", 0.2406, 0.2406, 0.1358]], "relaxed_in": "r²SCAN", "starting_structure": "a calculated one from the Alexandria database"}, "values": {"conductivity_W_per_m_K": 3.7, "conductivity_by_axis_W_per_m_K": {"a": 4.0, "b": 4.0, "c": 3.2}, "isotopically_pure_conductivity_W_per_m_K": 3.8, "conductivity_in_100_nm_grains_W_per_m_K": 2.0, "conductivity_by_axis_within_one_100_nm_grain_W_per_m_K": {"a": 2.2, "b": 2.2, "c": 1.6}, "frequency_below_which_heat_is_carried_in_100_nm_grains_cm-1": {"50%": 72, "90%": 135}, "percent_of_heat_by_the_lowest_three_branches_in_100_nm_grains": 38, "lattice_thermal_diffusivity_mm2_per_s": 2.1, "isochoric_heat_capacity_MJ_per_m3_K": 1.72, "heat_carriers": {"median_free_path_nm": 99, "median_speed_km_per_s": 1.9, "median_lifetime_ps": 42, "percent_of_heat_capacity_that_carries_half_the_heat": 0.36}, "frequency_below_which_heat_is_carried_cm-1": {"50%": 26, "90%": 123}, "percent_of_heat_by_frequency_cm-1": {"0 to 20": 31, "20 to 40": 33, "40 to 60": 3, "60 to 80": 10, "80 to 100": 8, "100 to 120": 5, "120 to 140": 6, "over 140": 5}, "percent_of_heat_by_branch": {"1": 29, "2": 23, "3": 14, "4": 8, "5": 5, "6": 3, "7 to 24": 18}, "modes_that_carry_the_most_heat": [{"branch": 1, "at": "q = (1/11, 0, 0)", "equivalent_wavevectors": 4, "frequency_cm-1": 13, "speed_km_per_s": 2.2, "lifetime_ps": 370, "percent_of_heat": 7.3}, {"branch": 2, "at": "q = (1/11, 0, 0)", "equivalent_wavevectors": 4, "frequency_cm-1": 14, "speed_km_per_s": 2.4, "lifetime_ps": 310, "percent_of_heat": 7.1}, {"branch": 1, "at": "q = (1/11, 0, 1/5)", "equivalent_wavevectors": 8, "frequency_cm-1": 15, "speed_km_per_s": 1.7, "lifetime_ps": 250, "percent_of_heat": 5.2}, {"branch": 3, "at": "q = (1/11, 0, 0)", "equivalent_wavevectors": 4, "frequency_cm-1": 23, "speed_km_per_s": 3.9, "lifetime_ps": 80, "percent_of_heat": 4.8}, {"branch": 3, "at": "q = (0, 0, 1/5)", "equivalent_wavevectors": 2, "frequency_cm-1": 27, "speed_km_per_s": 4.1, "lifetime_ps": 110, "percent_of_heat": 3.9}, {"branch": 2, "at": "q = (1/11, 1/11, 1/5)", "equivalent_wavevectors": 8, "frequency_cm-1": 20, "speed_km_per_s": 1.7, "lifetime_ps": 150, "percent_of_heat": 2.9}, {"branch": 2, "at": "q = (1/11, 0, 1/5)", "equivalent_wavevectors": 8, "frequency_cm-1": 22, "speed_km_per_s": 2.4, "lifetime_ps": 71, "percent_of_heat": 2.8}, {"branch": 3, "at": "q = (1/11, 0, 1/5)", "equivalent_wavevectors": 8, "frequency_cm-1": 34, "speed_km_per_s": 3.2, "lifetime_ps": 35, "percent_of_heat": 2.6}], "heat_capacity_weighted_anharmonic_linewidth_percent_of_frequency": 1.8, "cubic_forces_at_classical_thermal_displacements_percent_of_harmonic": 23, "four_phonon_percent_of_heat_carrying_phonons_scattering": 23, "tunnelling_percent_of_conductivity": 3}, "ground_state": {"method": "r²SCAN", "program": "dft", "energy_above_hull_meV_per_atom": 31, "magnetic_order": "none"}, "notes_on_the_results": {"notes": ["The conductivity would be 35% higher without four-phonon scattering, and unchanged in the relaxation-time approximation.", "Our own correction for the longest sound waves, which phono3py's mesh samples poorly, gives 17% of the conductivity.", "Tunnelling isn't calculated again for the mean values without four-phonon scattering, with one isotope of each element and in grains, but is held at 0.12 W/(m K).", "By the fitted force constants, the lowest optical mode at Γ is 53 cm⁻¹, moving the atoms mostly perpendicular to c, with 49% of its kinetic energy on Hg, 37% on Zn and 14% on S; and the lowest mode of the waves that double the cell, at the zone-boundary point q = (0, 0, 1), is 35 cm⁻¹, moving the atoms mostly perpendicular to c, with 86% of its kinetic energy on Hg. Under 40 cm⁻¹ the fit can be off by tens of cm⁻¹, and can hide a weak instability.", "A separate calculation of its harmonic spectrum, by frozen waves, found no imaginary mode at its own wavevectors."]}, "run_times": {"this_property": ["Drawing of randomly displaced supercells: 1 s on 4 vCPUs (AMD EPYC).", "r²SCAN single point, 82 runs: from 8 s (24 atoms, 12 k-points) to 1.7 min (24 atoms, 32 k-points) on 4 vCPUs, summing to 34 min.", "r²SCAN single point, 62 runs: from 7 s (24 atoms, 32 k-points) to 23 s (40 atoms, 12 k-points) on 16 vCPUs, summing to 12 min.", "r²SCAN DFPT permittivity and Born charges with their ground state (8 atoms, 5×5×5 k-mesh, further k-points of its own for the field's response): 11 s on 16 vCPUs (AMD EPYC).", "phono3py and FourPhonon, phonon Boltzmann transport with three-phonon scattering and randomly sampled four-phonon processes, after a fit of force constants to given forces (8 atoms, 1,210 three-phonon q-points): 2.6 min on 16 vCPUs (Intel Xeon).", "Together these used 6.2 vCPU-hours."]}}